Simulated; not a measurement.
{"formula": "La3LuSe6", "space_group": "Pnnm", "property": "the gap, split-off energies, and Rashba and valley splittings of an insulator", "method": {"name": "a study of the band edges with spin–orbit coupling, starting from the crystal as relaxed in r²SCAN+rVV10", "program": "dft", "settings": {"functional": "r2SCAN"}, "run_in": "r²SCAN with spin–orbit coupling", "as_run": ["The DFT code calculated the crystal again in r²SCAN with spin–orbit coupling, self-consistently and with no atom moved."], "in_general": "The DFT code finds the band edges self-consistently with spin–orbit coupling, on the ground state's structure. A Rashba or other linear coefficient is half the slope at which the spins' branches part, from where time reversal joins them. In r²SCAN, split-off energies lie typically 5% under the measurements in Carrier and Wei (arXiv:cond-mat/0403409). One giant Rashba splitting matches Sakano's photoemission (arXiv:1205.3005). The gaps are too narrow. The DFT code gives the levels and spins. Our own scripts take their differences and slopes, and take the crystal field out of a split-off energy by Hopfield's model."}, "notes": ["The DFT code calculated the crystal again in r²SCAN with spin–orbit coupling, self-consistently and with no atom moved.", "The crystal has an inversion, which with time reversal keeps every level twofold, so no band's spins are split."], "structure": {"cell": {"a": 14.684, "b": 17.66, "c": 4.166}, "sites": [["La", "4g", 0.2483, 0.1003, 0], ["La", "4g", 0.3191, 0.8492, 0], ["La", "4g", 0.4512, 0.2817, 0], ["Lu", "2a", 0, 0, 0], ["Lu", "2c", 0, 0.5, 0], ["Se", "4g", 0.1039, 0.2458, 0], ["Se", "4g", 0.1248, 0.89, 0], ["Se", "4g", 0.1865, 0.71, 0], ["Se", "4g", 0.187, 0.4772, 0], ["Se", "4g", 0.4091, 0.5774, 0], ["Se", "4g", 0.4767, 0.1046, 0]], "relaxed_in": "r²SCAN+rVV10", "starting_structure": "a measured one from the Crystallography Open Database"}, "values": {"band_gap_with_spin–orbit_coupling_in_r²SCAN_in_eV": 0.65, "split-off_energy_of_the_valence_edge_in_r²SCAN_in_eV": null, "spin_splitting_at_the_valence_edge_in_r²SCAN_in_meV": 0, "linear_coefficient_of_the_valence_edge's_spin_splitting_in_r²SCAN_in_eV_Å": 0, "share_of_Rashba's_pattern_in_the_valence_edge's_spins_in_r²SCAN_in_%": 0, "share_of_the_valence_edge's_spins_on_one_axis_in_r²SCAN_in_%": null, "overall_share_of_the_valence_edge's_spins_on_one_axis_in_r²SCAN_in_%": null, "split-off_energy_of_the_conduction_edge_in_r²SCAN_in_eV": null, "spin_splitting_at_the_conduction_edge_in_r²SCAN_in_meV": 0, "linear_coefficient_of_the_conduction_edge's_spin_splitting_in_r²SCAN_in_eV_Å": 0, "share_of_Rashba's_pattern_in_the_conduction_edge's_spins_in_r²SCAN_in_%": 0, "share_of_the_conduction_edge's_spins_on_one_axis_in_r²SCAN_in_%": null, "overall_share_of_the_conduction_edge's_spins_on_one_axis_in_r²SCAN_in_%": null, "valley_splitting_of_the_valence_edge_in_r²SCAN_in_meV": 0}, "notes_on_the_results": {"notes": ["Band gap with the coupling: 0.65 eV, direct, at Γ, against 0.71 eV without it.", "Without the coupling, neither edge is a threefold level that lies clear of the other bands, so no split-off energy is given."]}, "run_times": {"this_calculation": ["r²SCAN single point (40 atoms, 8 k-points): 35 s on 4 vCPUs (AMD EPYC).", "r²SCAN single point (40 atoms, 40 k-points): 27 s on 16 vCPUs (AMD EPYC).", "r²SCAN single point with band energies, 2 runs (40 atoms, 24 k-points): 25 s (bands at 5 k-points) and 65 s (bands at 68 k-points) on 16 vCPUs (AMD EPYC).", "r²SCAN+SOC single point with band energies (40 atoms, 20 k-points, with a search for the band edges over many further k-points): 1.8 min on 16 vCPUs (AMD EPYC).", "Together these used 63 vCPU-minutes."]}}